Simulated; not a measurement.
{"formula": "C11H15FN2O5", "space_group": "C2", "property": "spin–orbit splittings at the band edges", "method": {"name": "r²SCAN with spin–orbit coupling", "program": "dft", "known_error": "In our tests on 11 semiconductors with no atom heavier than tellurium, r²SCAN's split-off energies were typically 5% under the measured ones (in Carrier and Wei, arXiv:cond-mat/0403409), while its gaps are usually too narrow, and its spin splittings have had only one test against measurement (Sakano et al., arXiv:1205.3005)."}, "notes": ["The bands, and so the gap, were made self-consistent with spin–orbit coupling, with no atom moved.", "Coordinates of k are in the reciprocal axes of the conventional cell.", "The remaining notes are on the crystal's structure and ground state.", "In a crystal of molecules, the gap in r²SCAN+rVV10 was typically 35 to 45% narrower than by G₀W₀ in our tests."], "structure": {"cell": {"a": 20.695, "b": 5.5, "c": 13.211, "beta": 126.91}, "sites": [["C", "4c", 0.0446, 0, 0.3335], ["C", "4c", 0.0657, 0.1194, 0.2606], ["C", "4c", 0.0932, 0.5258, 0.664], ["C", "4c", 0.0993, 0.7459, 0.9927], ["C", "4c", 0.1247, 0.0341, 0.2557], ["C", "4c", 0.1396, 0.3424, 0.6454], ["C", "4c", 0.1521, 0.703, 0.3953], ["C", "4c", 0.1864, 0.6904, 0.1014], ["C", "4c", 0.2276, 0.7242, 0.3083], ["C", "4c", 0.2262, 0.5255, 0.0617], ["C", "4c", 0.2276, 0.4131, 0.7126], ["H", "4c", 0.0317, 0.4602, 0.6187], ["H", "4c", 0.058, 0.864, 0.6139], ["H", "4c", 0.0651, 0.5782, 0.9526], ["H", "4c", 0.0714, 0.8578, 0.025], ["H", "4c", 0.0884, 0.7382, 0.4694], ["H", "4c", 0.0974, 0.8448, 0.9193], ["H", "4c", 0.1111, 0.3253, 0.5441], ["H", "4c", 0.1219, 0.5508, 0.7651], ["H", "4c", 0.1414, 0.1271, 0.2021], ["H", "4c", 0.1365, 0.1648, 0.6786], ["H", "4c", 0.1947, 0.3512, 0.0318], ["H", "4c", 0.2107, 0.9931, 0.8592], ["H", "4c", 0.223, 0.6039, -0.0168], ["H", "4c", 0.2311, 0.5953, 0.6836], ["H", "4c", 0.2329, 0.1183, 0.6059], ["O", "4c", 0.0105, 0.0612, 0.6609], ["O", "4c", 0.0923, 0.7504, 0.6087], ["O", "4c", 0.1918, 0.5689, 0.2034], ["O", "4c", 0.1884, 0.5183, 0.4531], ["O", "4c", 0.2275, 0.9165, 0.1526], ["N", "4c", 0.0936, 0.8041, 0.4012], ["N", "4c", 0.1661, 0.8273, 0.3187], ["F", "4c", 0.0255, 0.3228, 0.199]], "relaxed_in": "r²SCAN+rVV10", "starting_structure": "a measured one from the Crystallography Open Database"}, "values": {"r²SCAN_gap_without_the_coupling_eV": 3.41, "r²SCAN_gap_with_the_coupling_eV": 3.41, "valence_top_at": "zone-boundary point k = (0, 0, 0.5)", "conduction_bottom_at": "Γ", "valence_spin_splitting_meV": 0, "valence_spin_splitting_coefficient_α_eV_Å": "under 0.05", "conduction_spin_splitting_meV": 0, "conduction_spin_splitting_coefficient_α_eV_Å": "under 0.05"}, "ground_state": {"method": "r²SCAN+rVV10", "program": "dft", "energy_above_hull_meV_per_atom": 236, "magnetic_order": "none"}, "notes_on_the_results": {"notes": ["Without the coupling, neither edge is a threefold level that lies clear of the other bands, so no split-off energy is given.", "Spins at the valence edge: the band's two branches lie within 1 meV of each other. Near the zone-boundary point k = (0, 0, 0.5) they have no splitting that is linear in k, or one with a coefficient under 0.05 eV Å.", "Spins at the conduction edge: the band's two branches lie within 1 meV of each other. Near Γ they have no splitting that is linear in k, or one with a coefficient under 0.05 eV Å.", "The remaining notes are on the crystal's structure and ground state.", "Its volume ends 6% smaller than in the measured structure from which it began. The calculation leaves out thermal and zero-point expansion."]}, "run_times": {"this_property": ["r²SCAN single point, 2 runs (68 atoms): 18 s (24 k-points) and 53 s (81 k-points) on 16 vCPUs (Intel Xeon).", "r²SCAN single point with band energies, 2 runs (68 atoms, 24 k-points): 17 s (bands at 35 k-points) and 39 s (bands at 26 k-points) on 16 vCPUs.", "r²SCAN+SOC single point with band energies (68 atoms, 24 k-points, with a search for the band edges over many further k-points): 89 s on 16 vCPUs (AMD EPYC).", "Together these used 58 vCPU-minutes."]}}